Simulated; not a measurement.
{"formula": "BaTe", "space_group": "Fm-3m", "property": "the band gap in the modified Becke–Johnson potential, a semilocal stand-in for a hybrid", "method": {"name": "the mBJ potential, starting from the crystal as relaxed in r²SCAN+rVV10", "program": "VASP 6.6.1", "run_in": "mBJ", "in_general": "Tran and Blaha's potential (2009) is made for gaps. It is self-consistent on the ground state's structure and magnetic order, without spin–orbit coupling. In our tests against measured gaps, it erred by 0.2 eV without bias for 29 common s–p semiconductors, where r²SCAN was 0.55 too low. mBJ averaged 0.7 too low for wide-gap insulators, 0.4 for empty d shells and 1.3 for copper(I). Open d shells can be far off. VASP gives the potential and its levels, and our own scripts find the band edges.", "caveats": ["The authors of mBJ fitted its two parameters to the measured band gaps of 23 solids, and this crystal may have been among them."]}, "values": {"band_gap_in_mBJ_in_eV": 2.31, "excess_of_the_least_direct_gap_over_the_band_gap_in_mBJ_in_eV": 0.31}, "structure": {"cell": {"a": 7.016}, "sites": [["Ba", "4a", 0, 0, 0], ["Te", "4b", 0.5, 0.5, 0.5]], "relaxed_in": "r²SCAN+rVV10", "starting_structure": "a measured one from the Crystallography Open Database"}, "notes_on_the_results": {"notes": ["Band gap in mBJ, by VASP, on the structure that r²SCAN+rVV10 gave: 2.31 eV, indirect, from Γ to X. The least direct gap is 2.62 eV, at X.", "The potential's strength c, which follows from the cell's mean of |∇ρ|/ρ, is 1.21. Becke and Johnson's own potential has c = 1.", "Band gap in r²SCAN+rVV10 itself, by our DFT code in the ground state: 1.91 eV, indirect, from Γ to X."]}, "run_times": {"this_calculation": ["VASP, mBJ ground state and band-edge search (2 atoms, 5×5×5 k-mesh): 38 s on 16 vCPUs (Intel Xeon)."]}}